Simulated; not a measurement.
{"formula": "CrP3O9", "space_group": "Cc", "property": "Bader charges", "method": {"name": "r²SCAN+U (U = 1 eV on Cr), with Bader's analysis of the density", "program": "our DFT code", "known_error": "In our tests on over 100 crystals, our DFT code's and VASP's mean charges of an element differed by 0.01 e in the median, and by about 0.3 e at most, in perchlorates, where our DFT code's match a calculation with all the electrons."}, "notes": ["Sites are numbered by element in the order of the structure's list, and are given only where an element's atoms differ by 0.05 e or more.", "A Bader charge is not an oxidation state: in a salt it's usually smaller, and in an alloy it also counts how the atoms share the space.", "Our own script averages the atoms' charges, and gives any maximum of the density on a bond between two like atoms of a non-metal or metalloid to those atoms.", "The remaining notes are on the crystal's structure and ground state.", "In our tests on oxides, the gap in r²SCAN with a U missed measured ones by 0.5 eV on average, and was about as often too wide as too narrow.", "r²SCAN+U can choose the wrong magnetic order, or give one to a crystal that really has none."], "caution": "The crystal's structure or ground state is in some doubt; see the notes after the results.", "values": {"mean_charges_e": {"Cr": 2.05, "P": 3.91, "O": -1.53}, "charges_of_unlike_sites_e": {"O1": -1.48, "O2": -1.49, "O3": -1.49, "O4": -1.61, "O5": -1.62, "O6": -1.61, "O7": -1.5, "O8": -1.5, "O9": -1.49}, "mean_basin_volumes_Å3": {"Cr": 7.6, "P": 2.8, "O": 15.6}}, "structure": {"cell": {"a": 13.064, "b": 6.427, "c": 9.369, "beta": 126.55}, "sites": [["Cr", "4a", 0, 0.239, 0], ["P", "4a", 0.1358, 0.102, 0.8216], ["P", "4a", 0.2429, 0.4499, 0.7365], ["P", "4a", 0.362, 0.0861, 0.6758], ["O", "4a", 0.0269, 0.1155, 0.8329], ["O", "4a", 0.1181, 0.0358, 0.181], ["O", "4a", 0.1518, 0.4074, 0.0893], ["O", "4a", 0.1664, 0.3284, 0.7918], ["O", "4a", 0.265, 0.05, 0.007], ["O", "4a", 0.2779, 0.2827, 0.647], ["O", "4a", 0.3577, 0.4608, 0.4023], ["O", "4a", 0.3962, 0.029, 0.3368], ["O", "4a", 0.4682, 0.1509, 0.6683]], "relaxed_in": "r²SCAN+U (U = 1 eV on Cr)", "starting_structure": "a calculated one from the Materials Project"}, "ground_state": {"method": "r²SCAN+U", "program": "our DFT code", "energy_above_hull_meV_per_atom": 9, "magnetic_order": "ferromagnetic", "kind_of_order_is_decided_in_this_method": false}, "notes_on_the_results": {"notes": ["The remaining notes are on the crystal's structure and ground state.", "The crystal lies 9 meV per atom above another structure of this formula, a measured one (COD 2106239) in space group P2_1/c.", "The magnetic order is undecided, since the lowest states are too close to rank with confidence.", "The gap depends on the order: in r²SCAN+U and on the same k-points, another state, with opposed spins and no net moment, has a gap that is 0.20 eV wider."]}, "run_times": {"this_property": ["Our DFT code, r²SCAN+U single point with Bader charges (26 atoms, 144 k-points, spin-polarised): 58 s on 16 vCPUs (AMD EPYC)."]}}